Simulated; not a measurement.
{"film": "CoAl", "face": "CoAl(110)", "precursor": "Co2(CO)8", "co_reactants": ["AlI3", "H2"], "about": "A calculated cycle of thermal atomic layer deposition (ALD), in growth on one face of the film itself, so it says nothing of nucleation on another material. Its values are calculated, and use a measurement only where they say so. The precursor and the process may never have been tried, and volatility wasn't calculated. * marks an adsorbed species, (g) a gas and (s) a solid. Formulas show which atoms are joined, and no multiple bonds.", "caveat": "In rev-vdW-DF2's tests of this slab with Cl, CO and an adatom, a finer k-mesh than the energies' moved an energy of adsorption by up to 0.02 eV (0.8%), a wider cell (where the site was the same) by 0.006 eV (0.3%), and more held layers by 0.04 eV (1.9%), where the percentages are of those energies' mean size. The clean slab has no moment in rev-vdW-DF2, but r²SCAN+rVV10 has a magnetic state that is 41 meV an atom lower, which isn't used.", "series": ["Thermal ALD on CoAl(110) with AlI3 and then H2, in which the metal's precursor changes", "Thermal ALD on CoAl(110) from Co2(CO)8, in which the co-reactant changes", "Thermal ALD from Co2(CO)8 and AlI3 and then H2, in which the film or its face changes"], "conditions": "Co2(CO)8 at 10 Pa for 2 s, then AlI3 at 100 Pa for 10 s, then H2 at 100 Pa for 10 s, each followed by 5 s in vacuum. Single Co(CO)4 units are in equilibrium with larger molecules, which are taken to land as such units with no barrier. Single AlI3 units are in equilibrium with larger molecules, which are taken to land as such units with no barrier.", "method": {"slab": "The slab was cut from the crystal at rev-vdW-DF2's lattice (a = 2.839 Å), and is 6.2 Å thick, with its lowest 50% of atoms held and Al and Co outermost. It's the face that NiAl and RhAl have lowest in rev-vdW-DF2, and its surface energy is 5% above that of CoAl's own lowest, (210), at the middle of the film's range of chemical potentials.", "dft": "Plane-wave PAW DFT in our DFT code. Each adsorbed fragment and each step was calculated alone on a slab about 11 to 14 Å wide. Learned potentials proposed poses and paths, and rev-vdW-DF2 gave the structures and the adsorbates' harmonic vibrations. r²SCAN+rVV10, optB88-vdW and RPBE are single points on those. optB88-vdW is close kin to rev-vdW-DF2, so their agreement shows little. RPBE has no dispersion, and can leave a molecule unbound on those structures, which acts as a false barrier to its landing, so its kinetics means little for bulky precursors. r²SCAN+rVV10 would make this slab a magnet, so for states with a moment it ran without spin, and rev-vdW-DF2's change with spin was added. ", "network": "The steps were listed by rule: the loss of each ligand, the scissions of small fragments, chosen transfers of H and of ligands, and the ways to volatile products. A step outside that list may be faster. A metal complex or silane that any of our cycles doses is taken only in the pose in which it lands, even where a step makes it on the face. Some have a form that is lower by 0.2 to about 2 eV, so such a step can be far too slow. No step here joins C* to C2*, which can matter. The co-reactant by itself runs on all this cycle's steps, which depend on the precursor's ligands, so its own deposit, and whether growth counts as self-limited, can differ greatly between cycles on one face.", "rates": "Harmonic transition-state theory, on the adsorbates' own modes less a saddle's lowest, with those under 50 cm⁻¹ raised to that, and ideal gases with their full entropy. There's no tunnelling, and equivalent paths count once. Diffusion and a molecule's landing in its adsorbed state are assumed to have no barrier. An atom joins or leaves a solid, with no barrier, as a bare adatom. On a flat face a lone one usually lies well above the solid, so the last ligand may leave more easily at a real step or island. A metal atom can also do so with one of the face's O, as at a kink, and in a further run with one halogen. Either can give etching, which may or may not be real. Where DFT's layers of a compound film's own elements, or of Al or Zn, gather into islands, atoms also pass straight between those and the solids, which can speed etching as well as growth, though a step's values are a lone adatom's. Other atoms first have to leave theirs.", "simulation": "Our own mean-field rate equations, with 15 sites a nm² and nothing fitted to measurements, ran from the clean face for up to 100 cycles. Residues can go on building up for thousands, so even a growth that isn't marked as still changing may later fall, or stop. By-products never return, one with a metal, Si or B but no C or H leaves no faster than its vapour pressure in that functional allows (where it isn't also a reactant, and the calculated solids and 100 Pa of O2 can make it up; RPBE's is often many powers of ten above the others', and can give false etching), and the face keeps its structure. In a cycle, residues stay on top and block the face, and a solid that their chemical potentials favour is only noted. The precursor was also run by itself, on the steps that all its cycles on this face share, and once more with its metal's carbides, nitrides, oxides and phosphides free to grow and one atomic layer of the film within reach. Any carbon of its own can also become graphite, with no barrier, in a third such run, and in no other. In those three its own O, and its N except on a nitride, are crowded as its other fragments are. No other solid has a surface of its own, so the model can miss the growth of an oxide that ends a real window. The cycles ended sooner only where they repeated exactly, or were very slow to integrate. Any others are marked as still changing if their deposit varied by over 5% plus 0.005 atoms a nm² in the last 30, unless they swing. A swing's mean can depend on the time steps. The metal and each calculated compound of the film's two elements can grow, with no barrier to nucleation or to mixing, though a bare metal atom reaches a compound only through its pure solid, and one atomic layer of the earlier film can react in each cycle, or in the whole of a reactant's run by itself. Many windows rest on that depth. Bare foreign adatoms that are under 1e-20 a site name no solid, unless the face also holds islands of them, or bare carbon chains.", "crowding": "A fragment's binding weakens as in DFT's layers of it, or of one with the same two or more atoms other than H, and steeply beyond the densest, which a small cell can make too sharp for a large ligand. Any other, and NH3, is raised by the layer's spreading pressure times its van der Waals footprint, and if it's volatile by at most its binding. Any attraction in DFT's layers is left out, unless single atoms gather into islands. A gas with a calculated vapour pressure counts as volatile above 1e-4 Pa, a sharp switch that can itself start or stop the growth. Only this cycle's own layers lend their curves, so another cycle on this face may crowd the same fragment differently. A molecule that may lie on top of the layer takes almost no room, so one that evaporates slowly can pile up past a layer. A metal complex's saddle is raised as its reactants are, and any other by the mean of its two sides. There are no hydrogen bonds between unlike species, so NH3 and H2O are hindered too much. In 5678 of our rev-vdW-DF2 calculations of a fragment or a saddle in a layer of another, made after this rule was chosen, the mean rise was 0.52 eV, and 0.80 eV by this rule, whose mean error was 0.50 eV (77% of the rises' mean size). 40% of those layers were of O, CO, Cl or F, and 75% on pure metals. A full layer can jam, since a step's products need their whole size in it, which can give a false lack of growth. Growth can be very sensitive to those sizes: making one residue 7% smaller cut one cycle's a hundredfold, and giving fragments that differ only in H their own sizes, in place of one, moved some onsets by over 200 K, in several functionals alike. The model also assumes that H crowds only H, that bare metal atoms crowd only each other, that a co-reactant's own O, N, halogen, Si, B, Al or Zn species crowd only each other (but for O beside a halide or oxide precursor), and that all the rest crowd each other. In DFT's layers those groups do crowd each other. The assumption stands in for a real layer's defects and for reactions on top of it, so the groups' amounts can add up to more than a real face holds. One further run has a single group."}, "checks_against_measurements": ["This model missed our pass mark against published processes (70% of each outcome right, and temperatures within 50 K, better than guessing their median and 75% in order). So did an earlier version, whose cases guided its changes. It ran at its own doses, on flat faces, and is fitted to no case, but wasn't built blind to any. Growth counted, self-limited or not, at any temperature that the paper tried, unless one foreign solid stayed favoured. The figures are rev-vdW-DF2's. Its new cases are too few for a pass. Of 6 processes that grew the metal, it grew it in 3, but all of those are just old cases with one more dose. In 6 that grew an oxide or a nitride, it grew no metal, but nothing else either. For 7 precursors, its temperatures of decomposition were a mean 219 K from the published ones (42% of the absolute temperature; +162 K with its sign), or 120 K (23%; +40 K) if their carbon can become graphite, against 85 K for guessing their median. Many of the published ones are only upper bounds, and one is disputed. On the old cases, which are no test of the changes, it grew the metal in 19 of the 24 that did (RPBE in 4, and rev-vdW-DF2 in 2 if every adsorbate crowds every other), and wrongly in 3 of the 11 that didn't. It was off by 78 K (16%; +58 K) in 18 lowest reported temperatures of growth, against 47 K for guessing, and by 267 K (50%; +255 K) in 8 of decomposition, or 126 K (24%; +37 K) with graphite, against 86 K. Temperatures outside 50 to 650 °C count as those ends, and without graphite 9 of the 15 precursors didn't decompose below 650 °C. Most of the processes that grew the metal burn the ligands of Ru, Rh or Ir, and none confirms the model's growth from a chloride, or of a silicide or an aluminide.", "Against the tabulated enthalpies of 26 whole reactions of 12 precursors (halides, carbonyls and RuO₄), for each molecule of precursor, the mean absolute error was 1.57 eV (47% of the mean size) in rev-vdW-DF2, 1.59 (47%) in r²SCAN+rVV10, 1.94 (57%) in optB88-vdW and 1.76 (52%) in RPBE. Every one was too far uphill in every method, so the methods' spread doesn't show this error. VASP repeated three of them in all but RPBE, and was a further 0.05 to 0.36 eV uphill (2% to 13% of the error). In rev-vdW-DF2, 93 differences between them of over 0.3 eV (5.1 on average) were 15% off, and 95% had the right sign. So rev-vdW-DF2 missed our pass mark (0.5 eV and 15%). For 3 that burn two precursors' ligands, the mean absolute error was 5.53 eV (8.9% of the mean size) in rev-vdW-DF2, 4.46 (7.1%) in r²SCAN+rVV10, 5.67 (9.1%) in optB88-vdW and 4.88 (7.8%) in RPBE. So rev-vdW-DF2 missed our pass mark (the same).", "Against 15 barriers of small molecules on Ru, Rh, Ir and NiAl, derived from measurements (three are those of functionals that match molecular beams, one of them RPBE), the mean absolute error was 0.41 eV (46% of the mean size) in rev-vdW-DF2, 0.50 (55%) in r²SCAN+rVV10, 0.35 (39%) in optB88-vdW and 0.16 (18%) in RPBE. On average rev-vdW-DF2 put the 7 from the gas 0.56 eV (77%) too low, the 5 splittings on the surface 0.29 eV (31%) too low and the 3 recombinations 0.28 eV (22%) too high. In rev-vdW-DF2, 29 differences between them of over 0.2 eV (0.87 on average) were 58% off, and 86% had the right sign. So rev-vdW-DF2 missed our pass mark (0.2 eV and 25%, with differences under 50% off and 85% right in sign). RPBE met it. Trends between faces are barely tested. No measured case had a halogen, a precursor or a large ligand, or was on Mo or a silicide.", "Against 9 binding energies of H, O and small molecules on Ru, Rh and Ir, derived from measurements, the mean absolute error was 0.33 eV (29% of the mean size) in rev-vdW-DF2, 0.49 (43%) in r²SCAN+rVV10, 0.33 (29%) in optB88-vdW and 0.29 (25%) in RPBE. In rev-vdW-DF2, all of them were too strong. RPBE's error is mostly that of NH₃ and two alkanes, which it binds too weakly or not at all. In rev-vdW-DF2, 7 differences between them of over 0.2 eV (0.61 on average) were 25% off, and 100% had the right sign. So rev-vdW-DF2 missed our pass mark (0.2 eV and 25%, with differences under 50% off and 85% right in sign). Trends between faces are barely tested. No measured case had a halogen, a precursor or a large ligand, or was on Mo or a compound."], "this_network": {"fragments": 52, "steps": {"with a saddle": 68, "with no saddle on their lowest proposed path": 5, "with an estimated top": 2, "dropped, since a fragment of theirs falls apart by itself": 1}, "layers": 13}, "how_steps_are_given": "Each functional's list is the reaction energy and the barrier (electronic, in eV), and log10 of the rate constant per second at 200, 300 and 400 °C. All are for the bare face, and count from reactants that lie apart, so crowding changes them. A rate is the constant times each reactant's coverage, and a landing's is for one site at its dose's pressure. The bonds and the prefactor are rev-vdW-DF2's, and the prefactor goes with the electronic barrier at 300 °C. The lists of fastest steps rank only scissions, chosen transfers and desorption, and not additions or most other reverse steps, which may be faster.", "cycle": {"simulation": "rev-vdW-DF2's at 50 °C", "outcome": "unlimited growth, off the film's composition, with solid Al2O3 favoured", "its last cycle's balance for each Co atom, to two figures, without traces but with side reactions, which an endless supply of gas can make huge": "0.5 Co2(CO)8(g) + 3.3 [AlI3]2(g) → Co(s) + 6.6 AlI3(g) + 4 CO(g)", "doubt": "For its gases to leave at 50 °C, the model's crowding has to weaken their binding: AlI3's by at least 2.3 eV and CO's by at least 1.1 eV. On a real face they may stay, or react in another way.", "route": "One closed route along that cycle's net flows, for one unit of Co. Others run beside it, so its net reaction needn't be the balance. On balance this route takes up no AlI3 and H2.", "net": {"reaction": "1/2 Co2(CO)8(g) → Co(s) + 4 CO(g)", "electronic energy, and free energy at 200, 300 and 400 °C with each gas at 1 bar, in eV": {"rev-vdW-DF2": [3.22, 0.56, 0.05, -0.44], "r²SCAN+rVV10": [3.19, 0.53, 0.03, -0.47], "optB88-vdW": [3.13, 0.47, -0.04, -0.53], "RPBE": [2.66, 0.0, -0.51, -1.01]}, "agreement": "The functionals disagree on the sign at 300 °C, where they differ by up to 0.56 eV, or 356% of its mean size.", "by_other_methods": {"about": "Enthalpy at 298 K, partly from measurement. The gases and the solid's free atoms are in each method, in Gaussians, with rev-vdW-DF2's vibrations. The atoms condense by their elements' measured enthalpies of sublimation (CRC Handbook, 2000), and a compound forms from its elements in rev-vdW-DF2. It has no spin–orbit coupling, whose lowering of a heavy atom would put deposition further downhill. No rate or simulation uses it. Against the tabulated enthalpies of 12 reductions of gaseous halides and oxides by H₂, the mean absolute error was 0.46 eV (20% of the mean size) in ωB97M-V, 0.55 (23%) in ωB97M(2) and 0.35 (15%) in CCSD(T). So ωB97M-V missed our pass mark (0.5 eV and 15%). On the 26 reactions by which the slabs' methods were checked, the mean absolute error was 0.72 eV (21% of the mean size) in ωB97M-V, 0.85 (25%) in ωB97M(2) and 0.32 (9.4%) in CCSD(T). On the 3 that burn ligands, the mean absolute error was 1.68 eV (2.7% of the mean size) in ωB97M-V, 1.68 (2.7%) in ωB97M(2) and 0.32 (2.1%) in CCSD(T) (on the 1 that gave a value). No scored case had Rh or Ir. The double hybrid ωB97M(2) can break down on Ni and Co complexes: it gives 4.0 eV for Ni(CO)4 → Ni + 4 CO, over twice CCSD(T)'s 1.9. No scored case had Co.", "enthalpy_at_25_°C_eV": {"ωB97M-V": 0.33, "ωB97M(2)": 4.22}}}, "doses": [{"dose": "Co2(CO)8", "sum": "1/2 Co2(CO)8(g) → Co(s) + 4 CO(g)", "steps": [{"step": "Co2(CO)8(g) → 2 Co(CO)4*", "times": "1/2", "rev-vdW-DF2": [-6.09, 0.0, 3.6, 2.5, 0.4], "r²SCAN+rVV10": [-6.67, 0.0, 2.9, 0.5, -1.3], "optB88-vdW": [-5.91, 0.0, 3.5, 2.0, -0.1], "RPBE": [-3.89, 0.0, -2.9, -4.4, -5.5]}, {"step": "Co(CO)4* → Co(CO)3* + CO*, with no saddle by assumption", "note": "Many starts of Co(CO)4* fell apart as they relaxed on the learned potential PET-MAD, so the simulation lets it split and rejoin with no saddle, beside any path that has one. DFT didn't test that.", "reaction_energy_eV": {"rev-vdW-DF2": -0.88, "r²SCAN+rVV10": -0.96, "optB88-vdW": -0.86, "RPBE": -0.92}}, {"step": "Co(CO)3* → Co(CO)2* + CO*", "rev-vdW-DF2": [-0.7, 0.38, 9.4, 10.1, 10.5], "r²SCAN+rVV10": [9.5, 10.1, 10.6], "optB88-vdW": [-0.62, 9.5, 10.2, 10.6], "RPBE": [-0.7, 0.24, 10.9, 11.3, 11.6], "bonds_at_the_saddle": "Co–O 2.69 Å", "log10_prefactor": 13.4}, {"step": "Co(CO)2* → Co(CO)* + CO*", "rev-vdW-DF2": [0.15, 0.57, 7.1, 8.1, 8.9], "r²SCAN+rVV10": [0.49, 7.9, 8.8, 9.4], "optB88-vdW": [0.09, 0.56, 7.2, 8.2, 8.9], "RPBE": [-0.08, 0.57, 7.0, 8.1, 8.8], "bonds_at_the_saddle": "Co–C 2.86 Å", "log10_prefactor": 13.1}, {"step": "Co(CO)* → Co* + CO*", "rev-vdW-DF2": [-0.53, 0.06, 11.8, 11.9, 12.0], "r²SCAN+rVV10": [-0.5, 0.07, 11.7, 11.8, 11.9], "optB88-vdW": [-0.53, 0.06, 11.8, 11.9, 12.0], "RPBE": [-0.6, 0.1, 11.4, 11.6, 11.7], "bonds_at_the_saddle": "Co–C 2.19 Å", "log10_prefactor": 12.5}, {"step": "CO* → CO(g)", "times": "4", "rev-vdW-DF2": [2.3, 2.3, -7.9, -3.8, -0.9], "r²SCAN+rVV10": [2.53, 2.53, -10.3, -5.8, -2.6], "optB88-vdW": [2.23, 2.23, -7.1, -3.2, -0.4], "RPBE": [1.9, 1.9, -3.6, -0.3, 2.1], "log10_prefactor": 16.4}, {"step": "Co* → Co(s)", "note": "r²SCAN+rVV10's energy is left out, since the adatom's borrowed change with spin wouldn't cancel against the solid's own. That functional's simulation still uses it.", "reaction_energy_eV": {"rev-vdW-DF2": -0.96, "optB88-vdW": -0.91, "RPBE": -0.7}}]}]}, "competing_reactions": {"fastest_steps_of_each_reactant_and_ligand": {"Co(CO)4*": [{"step": "Co(CO)4* → Co(CO)3* + CO*, with no saddle by assumption", "values": "as above"}, {"step": "Co(CO)4* → Co(CO)3* + CO*", "note": "Its lowest proposed path had no saddle. Any further barrier is the height of a pose on that path over the lowest one.", "rev-vdW-DF2": [-0.88, 0.1, 11.3, 11.5, 11.6], "r²SCAN+rVV10": [-0.96, 0.08, 11.5, 11.7, 11.8], "optB88-vdW": [-0.86, 0.06, 11.7, 11.9, 12.0], "RPBE": [-0.92, 0.09, 11.4, 11.6, 11.7], "log10_prefactor": 12.4}, {"step": "Co(CO)4* → Co(CO)4(g)", "rev-vdW-DF2": [3.9, 3.9, -22.2, -15.1, -10.2], "r²SCAN+rVV10": [4.07, 4.07, -24.0, -16.6, -11.4], "optB88-vdW": [3.78, 3.78, -20.9, -14.0, -9.2], "RPBE": [2.41, 2.41, -6.3, -2.0, 1.0], "log10_prefactor": 19.2}], "AlI3*": [{"step": "AlI3* → AlI* + 2 I*, with no saddle by assumption", "note": "Many starts of AlI3* fell apart as they relaxed on the learned potential PET-MAD, so the simulation lets it split and rejoin with no saddle, beside any path that has one. DFT didn't test that.", "reaction_energy_eV": {"rev-vdW-DF2": -0.66, "r²SCAN+rVV10": -0.79, "optB88-vdW": -0.67, "RPBE": -0.8}}, {"step": "AlI3* → AlI2* + I*", "rev-vdW-DF2": [-0.5, 0.13, 11.1, 11.3, 11.5], "r²SCAN+rVV10": [-0.61, 0.19, 10.4, 10.7, 11.0], "optB88-vdW": [-0.5, 0.08, 11.5, 11.7, 11.8], "RPBE": [-0.59, 0.11, 11.2, 11.4, 11.6], "bonds_at_the_saddle": "Al–I 3.51 Å", "log10_prefactor": 12.4}, {"step": "AlI3* → AlI3(g)", "rev-vdW-DF2": [3.56, 3.56, -19.5, -13.1, -8.7], "r²SCAN+rVV10": [3.9, 3.9, -23.2, -16.2, -11.2], "optB88-vdW": [3.36, 3.36, -17.4, -11.4, -7.2], "RPBE": [2.09, 2.09, -3.9, -0.3, 2.3], "log10_prefactor": 18.1}], "H2*": [{"step": "H2* → H2(g)", "rev-vdW-DF2": [0.04, 0.04, 11.6, 11.5, 11.4], "r²SCAN+rVV10": [0.04, 0.04, 11.7, 11.6, 11.5], "optB88-vdW": [0.05, 0.05, 11.5, 11.4, 11.3], "RPBE": [0.0, 0.0, 12.1, 11.9, 11.8], "log10_prefactor": 11.9}, {"step": "H2* → 2 H*", "rev-vdW-DF2": [-1.43, 0.07, 10.5, 10.5, 10.6], "r²SCAN+rVV10": [-1.67, 0.01, 11.1, 11.1, 11.1], "optB88-vdW": [-1.3, 0.08, 10.3, 10.4, 10.5], "RPBE": [-1.2, 0.15, 9.6, 9.8, 10.0], "bonds_at_the_saddle": "H–H 0.76 Å", "log10_prefactor": 11.1}], "CO*": [{"step": "CO* → CO(g)", "values": "as above"}, {"step": "CO* → C* + O*", "rev-vdW-DF2": [0.25, 1.95, -8.1, -4.6, -2.2], "r²SCAN+rVV10": [0.12, 2.02, -9.0, -5.3, -2.8], "optB88-vdW": [0.19, 1.94, -8.1, -4.6, -2.2], "RPBE": [0.82, 2.34, -12.3, -8.1, -5.1], "bonds_at_the_saddle": "C–O 1.75 Å", "log10_prefactor": 12.5}]}, "the_precursor_alone": {"about": "One dose and purge of the precursor on the clean face at 400 °C, in rev-vdW-DF2's simulation.", "gases_given_off_less_taken_up_per_nm2": {"CO(g)": 620000, "Co(CO)4(g)": -160000, "Co2(CO)8(g)": -81}, "left_on_each_nm2": {"CO*": 2.1, "Co*": 0.31, "C*": 0.08, "O*": 0.08}, "one_of_its_routes": "Co(CO)4(g) → Co(s) + 4 CO(g)", "steps": [{"step": "Co(CO)4(g) → Co(CO)4*", "rev-vdW-DF2": [-3.9, 0.0, 2.8, 3.7, 3.7], "r²SCAN+rVV10": [-4.07, 0.0, 3.7, 3.7, 3.7], "optB88-vdW": [-3.78, 0.0, 3.1, 3.7, 3.7], "RPBE": [-2.41, 0.0, 3.8, 3.7, 3.7]}, {"step": "Co(CO)4* → Co(CO)3* + CO*, with no saddle by assumption", "values": "as above"}, {"step": "Co(CO)3* → Co(CO)2* + CO*", "values": "as above"}, {"step": "Co(CO)2* → Co(CO)* + CO*", "values": "as above"}, {"step": "Co(CO)* → Co* + CO*", "values": "as above"}, {"step": "CO* → CO(g)", "times": "4", "values": "as above"}, {"step": "Co* → Co(s)", "values": "as above"}]}, "by_thermodynamics": {"about": "Each reactant's most favourable overall reaction by itself or with the film, whatever its rate, among the calculated solids and this network's gases, by rev-vdW-DF2's free energy at 300 °C.", "Co2(CO)8": {"reaction": "8/3 CoAl(s) + Co(CO)4(g) → 4/3 Al2O3(s) + 11/3 Co(s) + 4 C(s)", "electronic energy, and free energy at 200, 300 and 400 °C with each gas at 1 bar, in eV": {"rev-vdW-DF2": [-13.16, -11.29, -10.92, -10.54], "r²SCAN+rVV10": [-14.86, -12.98, -12.61, -12.24], "optB88-vdW": [-13.79, -11.92, -11.55, -11.17], "RPBE": [-9.56, -7.69, -7.32, -6.94]}, "agreement": "The functionals agree on the sign at 300 °C, where they differ by up to 5.29 eV, or 50% of its mean size."}, "AlI3": "none", "H2": "none"}, "decomposition_in_the_gas": {"method": "Single points in Gaussian bases in our DFT code, on PBE0-D3(BJ) structures, for the single steps that a search with the learned potential OrbMol-v2 found likeliest. Saddles have transition-state theory's rates, and bonds that break without one a ceiling, from rejoining at every collision. The rates are for 10 Pa of the vapour in 100 Pa of N2, and are forward ones alone, so less is lost where the products rejoin. Surfaces, chains and routes of several steps aren't counted, and can be far faster. Against 5 measured rates of silanes' and aluminium alkyls' eliminations at high pressure, the rates were off by a mean factor of 18.1 in ωB97M-V, 19.8 in PBE0-D3(BJ) and 86.0 in r²SCAN-D4. As free-energy barriers, in ωB97M-V, 8 differences between them of over 0.2 eV (0.68 on average) were 29% off, and 100% had the right sign. So ωB97M-V missed our pass mark (tenfold, with differences under 50% off and 85% right in sign). No transition metal's rate was checked, nor the slowing at low pressure. These rates aren't in the simulation.", "Co2(CO)8": {"fastest_at_400_°C": "Co(CO)4 → Co(CO)3 + CO", "doubts": ["Some of these results are doubtful; see the notes after them."], "log10 of a ceiling on the calculated channels' forward rate per second at 200, 300 and 400 °C": {"ωB97M-V": [3.9, 5.0, 5.7], "PBE0-D3(BJ)": [2.6, 4.2, 5.1], "r²SCAN-D4": [4.0, 2.8, 4.0], "ωB97M(2)": [-4.2, -0.1, 2.8], "CCSD(T)": [4.8, 3.4, 4.5]}, "note": "The rate also counts the bridged molecule's own channels, which fade as it splits, so it can fall with temperature.", "notes_on_the_results": {"doubts": ["ωB97M-V's energy of Co(CO)4 → Co(CO)3 + CO is 36 kJ/mol below CCSD(T)'s 147 (both electronic), so the main value is unsure.", "The energy of Co(CO)4 → Co(CO)3 + CO by ωB97M(2) lies 40 kJ/mol outside the other functionals' 111 to 160 (all electronic). Either side may be wrong."]}}, "AlI3": {"fastest_at_400_°C": "AlI3 → AlI2 + I", "log10 of a ceiling on the calculated channels' forward rate per second at 200, 300 and 400 °C": {"ωB97M-V": [-21.0, -15.3, -11.3], "PBE0-D3(BJ)": [-20.9, -15.2, -11.2], "r²SCAN-D4": [-20.4, -14.8, -10.9], "ωB97M(2)": [-22.0, -16.1, -12.0], "CCSD(T)": [-21.9, -16.1, -12.0]}, "notes_on_the_results": {"doubts": ["The splitting of Al2I6 isn't counted as decomposition. In ωB97M-V, 14.1% of the formula units in 10 Pa are single AlI3 at 100 °C, and 100% at 400 °C. The total lacks their reactions with each other, and the oligomers' own channels."]}}, "H2": {"fastest_at_400_°C": "H2 → 2 H", "log10 of a ceiling on the calculated channels' forward rate per second at 200, 300 and 400 °C": {"ωB97M-V": [-39.8, -31.6, -25.8], "PBE0-D3(BJ)": [-38.0, -30.1, -24.5], "r²SCAN-D4": [-39.4, -31.3, -25.6], "ωB97M(2)": [-39.8, -31.6, -25.8], "CCSD(T)": [-40.2, -31.9, -26.1]}}}}, "simulated_growth": {"about": "Simulated every 25 °C. Growth is the metal's atoms a nm² in the last cycle, and counts from 0.15. It's unlimited, as in chemical vapour deposition, if it's over 30 or if a dose of the precursor by itself still deposits over a quarter as much after 200 to 1,900 s of it, on the shared steps, which lack any traps or routes that this cycle's add. That deposit may then still be changing, by tenfold or more. What one reactant deposits otherwise is named at about that share, and etching is a net loss of the metal. Such rates assume an endless supply of gas. Self-limited growth needn't be saturated, since the cycle may clear the residues that stop a reactant by itself. A window is where growth is self-limited, the metal's share of the deposit is within 9 at.% of the film's, the precursor doesn't go on depositing with its residues, and no foreign solid is named. One is named only if it's favoured at the end of every dose (in unlimited growth, of the precursor's), among the elements and the incomplete set of compounds, nearly all binary, that were calculated. The face also has to hold over one atom a nm² of each of its foreign elements, even if only in whole ligands, so a solid may be favoured within a window too. Of several, the one that gains most for each of its atoms is named, though another may be more stable. All four functionals put every checked deposition from a halide, a carbonyl or RuO4 too far uphill, by about half of its enthalpy's mean size, so a lack of growth, or etching, may be false even where they agree.", "doubt": "Any metal from the precursor by itself grows at this compound face's rates, though it would soon cover the face, so such growth may be false. The precursor's carbon has no sink in the model's main runs, so any that stays shuts the face, and limits the growth by assumption. A lack of deposition by the precursor alone, or a window's upper end, is therefore no sign that it's stable. In the other limit, if its carbon can also become graphite with no barrier, which may be too easy, the precursor alone first goes on depositing at 75 °C in rev-vdW-DF2. Only bare C atoms and chains become graphite, so any other fragments can jam the face, and delay that by over 100 K.", "rev-vdW-DF2": {"outcomes": {"50 to 75 °C": "unlimited growth, off the film's composition, with solid Al2O3 favoured", "100 to 650 °C": "unlimited growth, off the film's composition, with solid C favoured"}, "°C": [100, 150, 200, 250, 300, 350, 400], "Co in a cycle": [6.6, 290, 5900, 63000, 170000, 160000, 160000], "Al in a cycle": [0.014, 0.12, 0.34, 0.49, 0.96, 3.5, 13], "Co from the precursor alone, with no sink for its carbon": [6.6, 290, 5900, 63000, 170000, 160000, 160000], "Co from the precursor alone, if its residues can form solids, and its carbon graphite, with no barrier": [6.6, 290, 5900, 63000, 170000, 160000, 160000], "C left in broken ligands by its first dose": [0, 0, 0, 0, 0, 0, 0.08]}, "r²SCAN+rVV10": {"°C": [100, 150, 200, 250, 300, 350, 400], "Co in a cycle": [160000], "Al in a cycle": [0, 0.0092, 0.1, 0.25, 0.24, 0.29, 0.49], "Co from the precursor alone, with no sink for its carbon": [160000], "Co from the precursor alone, if its residues can form solids, and its carbon graphite, with no barrier": [160000], "C left in broken ligands by its first dose": [0, 0, 0, 0, 0, 0, 0], "at_75_°C_where_the_cycles_give_no_growth": {"left_on_each_nm2": {"H*": 8.8, "CO*": 8.8, "I*": 3.6, "AlI3*": 0.4}, "most_limiting_step": "CO* → CO(g), in the dose and purge of Co2(CO)8. Its barrier on the bare face is 2.53 eV. Made ten times faster both ways, it raises the growth a few cycles later from 0.039 to 0.23, the most of 6 tried that pile up no residue. Over the last 20 of 200 more cycles the mean growth is 0.23 with that haste, and 0.039 without."}}, "optB88-vdW": {"outcomes": {"50 to 75 °C": "unlimited growth, off the film's composition, with solid Al2O3 favoured", "100 to 650 °C": "unlimited growth, off the film's composition, with solid C favoured"}, "°C": [100, 150, 200, 250, 300, 350, 400], "Co in a cycle": [16, 680, 13000, 110000, 170000, 160000, 160000], "Al in a cycle": [0, 0, 0.095, 0.13, 0.26, 0.84, 3.0], "Co from the precursor alone, with no sink for its carbon": [16, 680, 13000, 110000, 170000, 160000, 160000], "Co from the precursor alone, if its residues can form solids, and its carbon graphite, with no barrier": [16, 680, 13000, 110000, 170000, 160000, 160000], "C left in broken ligands by its first dose": [0, 0, 0, 0, 0, 0.0071, 0.052]}, "RPBE": {"outcomes": {"50 °C": "unlimited growth, off the film's composition", "75 to 100 °C": "unlimited growth, off the film's composition, with solid Al2O3 favoured", "125 to 625 °C": "unlimited growth, off the film's composition, with solid C favoured", "650 °C": "unlimited growth, off the film's composition"}, "°C": [100, 150, 200, 250, 300, 350, 400], "Co in a cycle": [1600, 22000, 140000, 180000, 170000, 160000, 160000], "Al in a cycle": [0, 0, 0.0075, 0.044, 0.2, 0.83, 3.3], "Co from the precursor alone, with no sink for its carbon": [1600, 22000, 140000, 180000, 170000, 160000, 160000], "Co from the precursor alone, if its residues can form solids, and its carbon graphite, with no barrier": [1600, 22000, 140000, 180000, 170000, 160000, 160000], "C left in broken ligands by its first dose": [0, 0, 0, 0, 0, 0, 0]}, "rev-vdW-DF2, if every adsorbate crowds every other": {"50 to 125 °C": "unlimited growth, off the film's composition, with solid Al2O3 favoured", "150 to 475 °C": "unlimited growth, off the film's composition, with solid C favoured", "500 to 550 °C": "unlimited growth, off the film's composition", "575 to 650 °C": "unlimited growth, off the film's composition, with solid C favoured"}, "rev-vdW-DF2, if a metal atom can join or leave the film with one halogen, as at a kink": {"50 to 75 °C": "unlimited growth, off the film's composition, with solid Al2O3 favoured", "100 to 650 °C": "unlimited growth, off the film's composition, with solid C favoured"}}, "one_simulated_cycle": {"about": "Cycle 100 of rev-vdW-DF2's simulation at 50 °C, on each nm². Only the largest amounts are given.", "doses": [{"dose": "Co2(CO)8", "gases_given_off_less_taken_up": {"CO(g)": 0.69, "Co2(CO)8(g)": -0.09, "AlI3(g)": 0.062, "H2(g)": 0.009}, "left_after_its_purge": {"H*": 8.8, "CO*": 8.5, "AlI3*": 1.9, "I*": 1.8, "Co(CO)3*": 0.094}, "change_in_solids": {"CoAl(s)": 0.046, "Co(s)": 0.039}}, {"dose": "AlI3", "gases_given_off_less_taken_up": {"AlI3(g)": 0.86, "[AlI3]2(g)": -0.6, "CO(g)": 0.035, "H2(g)": 0.014}, "left_after_its_purge": {"CO*": 8.8, "H*": 8.7, "AlI3*": 2.5, "I*": 1.1}, "change_in_solids": {"Co(s)": 0.34, "CoAl(s)": -0.24}}, {"dose": "H2", "gases_given_off_less_taken_up": {"AlI3(g)": 0.27, "H2(g)": -0.024}, "left_after_its_purge": {"CO*": 8.8, "H*": 8.8, "AlI3*": 2.0, "I*": 1.7}, "change_in_solids": {"CoAl(s)": 0.2, "Co(s)": -0.2}}]}, "simulated_window_up_to_400_°C": {"rev-vdW-DF2": "none", "r²SCAN+rVV10": "none", "optB88-vdW": "none", "RPBE": "none", "agreement": "No functional has one.", "rev-vdW-DF2, if every adsorbate crowds every other": "none", "rev-vdW-DF2, if a metal atom can join or leave the film with one halogen, as at a kink": "none"}}